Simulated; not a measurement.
{"fragment": "CHOH", "formula": "CH2O", "covered_by": "chd*, 3 in the cell, or 1.9 a nm²", "abbreviations": {"chd": "1,3-cyclohexadiene, C6H8"}, "face": "Ru(0001)", "about": "Part of a network of reactions for the thermal atomic layer deposition of Ru on itself. The slab was cut from the crystal at rev-vdW-DF2's lattice (a = 2.711, c = 4.276 Å), and is 6.4 Å thick, with its lowest 50% of atoms held. In rev-vdW-DF2's tests of this slab with Cl, CO and an adatom, a finer k-mesh than the energies' moved an energy of adsorption by up to 0.01 eV (0.5%), a wider cell (where the site was the same) by 0.01 eV (0.6%), and more held layers by 0.07 eV (3.3%), where the percentages are of those energies' mean size.", "method": "Plane-wave PAW DFT in our DFT code. rev-vdW-DF2 made the structures and vibrations, from starts that learned potentials proposed, and r²SCAN+rVV10, optB88-vdW and RPBE are single points on those structures. optB88-vdW is close kin to rev-vdW-DF2, so their agreement shows little. RPBE has no dispersion, so it binds large fragments too weakly, to the slab and to each other. A star marks what is adsorbed. Energies are electronic, with no zero-point energy unless they say so. PET-MAD ran with D3 dispersion. The slab is Ru100, with its lowest 50 atoms held, in a cell of 1.59 nm² by 22.5 Å, with a dipole correction. Its k-mesh is 2×2 shifted for structures and 3×3 shifted for energies, which are extrapolated from a Gaussian smearing of 0.2 eV. Each energy had a search for lower electronic states. rev-vdW-DF2's also tested for a magnet, and the other methods have spin only where it found one. In a bond or a structure the slab's atoms are marked (s) and the layer's (l), and z is from the slab's highest atom under the layer alone. Atoms count as bonded within 1.22 times the sum of their covalent radii plus 0.1 Å, and hollows of different stacking aren't told apart. Wavenumbers are with the slab held still, so by the reduced mass the stretch of a bond to one of its atoms is too low, by up to about half where that atom is much the lighter. The layer is held still too, so the stretch of a heavy atom's bond to one of its light atoms can be several times too low. The layer's copies are spectators, and whatever the equation names is added to them. Every structure has that same count, which stay whole on the slab but are arranged anew, and its energy is taken against the layer alone, as its own search arranged it, which needn't be the lowest way. What is added can squeeze the spectators into the rest of a small cell, which can cost more than on a wide face at this coverage. Only a metal atom that is added, bare or in a complex, may bond to spectators, and not if one of its ligands is their like. Any other bond to one counts as another species, and so as another step. Whether such a layer would form, or last at a process's temperature, isn't tested here.", "the_layer_alone_in_rev-vdW-DF2": {"copies_by_their_bonds": {"C to 1 Ru (×3); C to 2 Ru; H to 1 Ru": 3}}, "known_errors": ["Against 9 binding energies of H, O and small molecules on Ru, Rh and Ir, derived from measurements, the mean absolute error was 0.33 eV (29% of the mean size) in rev-vdW-DF2, 0.49 (43%) in r²SCAN+rVV10, 0.33 (29%) in optB88-vdW and 0.29 (25%) in RPBE. In rev-vdW-DF2, all of them were too strong. RPBE's error is mostly that of NH₃ and two alkanes, which it binds too weakly or not at all. In rev-vdW-DF2, 7 differences between them of over 0.2 eV (0.61 on average) were 25% off, and 100% had the right sign. So rev-vdW-DF2 missed our pass mark (0.2 eV and 25%, with differences under 50% off and 85% right in sign). Trends between faces are barely tested. No measured case had a halogen, a precursor or a large ligand, or was on Mo or a compound.", "That check is of clean faces. Among spectators only two values were checked, water's binding among O on Ru and CO's barrier to burning among O on Rh (with 0.44 of a layer, against the measured 0.5), and the mean absolute error was 0.18 eV (20% of the mean size) in rev-vdW-DF2, 0.33 (37%) in r²SCAN+rVV10, 0.18 (21%) in optB88-vdW and 0.27 (30%) in RPBE. These are too few for a pass.", "A lower arrangement may exist. A fragment that is no step's reactant has seldom had such a start.", "Of 161 random states and tops on covered faces, a search twice as long from another seed found one lower by over 0.1 eV for 29 (18%), by 1.12 eV at most, and only a higher one for 25. It found one for 1 of the 2 that had none.", "In 14 random cases with no spin in the narrower cells, VASP's r²SCAN+rVV10 gave the saddles' heights over their two ends within 0.008 eV of this program's on average (1.0% of their mean size), and 0.04 eV at worst."], "search": "The learned potential PET-MAD relaxed 73 starts, and then 32 changes to the lowest. Some were set aside, as it broke up (1 start); it bonded to a spectator (1 start); a spectator broke up (1 start). Another learned potential relaxed the lowest again. DFT relaxed 4 of the proposed structures.", "reaction": "CH4(g) + H2O(g) → CHOH* + 2 H2(g)", "its_energy_eV": {"covered": {"rev-vdW-DF2": 1.25, "r²SCAN+rVV10": 1.3, "optB88-vdW": 1.25, "RPBE": 2.14, "range": "0.89 eV, 60% of their mean size (0.05 eV without RPBE)", "signs": "agree"}, "clean": {"rev-vdW-DF2": 1.15, "r²SCAN+rVV10": 1.19, "optB88-vdW": 1.17, "RPBE": 1.98}}, "rise_from_the_clean_face_eV": {"rev-vdW-DF2": 0.1, "r²SCAN+rVV10": 0.11, "optB88-vdW": 0.08, "RPBE": 0.16, "range": "0.08 eV, 71% of their mean size (0.03 eV without RPBE)", "signs": "agree"}, "in_rev-vdW-DF2": {"bonded": "C to 2 Ru; O to 1 Ru", "bonded_on_the_clean_face": "C to 2 Ru; O to 1 Ru", "bonds_to_the_slab_Å": {"C1–Ru(s)": [2.05, 2.08], "O3–Ru(s)": [2.24]}, "own_bonds_Å": {"C1–H2": 1.1, "C1–O3": 1.5, "O3–H4": 0.98}, "bader_charge_e": -0.48, "bader_charges_e": {"C1": -0.03, "H2": 0.02, "O3": -1.01, "H4": 0.54}, "work_function_eV": {"the_layer_alone": 3.68, "with_it": 3.58}, "wavenumbers_cm-1": "172 185 310 383 514 550 619 713 1092 1190 2912 3481", "to_the_nearest_spectators_Å": ["O3–H(l) 2.76", "O3–H(l) 3.08", "H2–H(l) 3.41"], "structure_Å": "C1 0.00 0.00 1.48; H2 -0.02 -0.67 2.36; O3 0.01 1.41 1.99; H4 -0.90 1.58 2.33; Ru(s) -1.40 -0.29 -0.04; Ru(s) 1.30 -0.28 -0.09; Ru(s) -0.05 2.09 -0.14; H(l) -0.05 4.13 2.45; H(l) 3.01 0.85 2.43; H(l) 1.71 -3.60 2.47"}, "notes": ["Some of the clean face's values are from a cell of another width."], "doubts": ["Some of these results are doubtful; see the notes after them."], "notes_on_the_results": {"doubts": ["In rev-vdW-DF2 2 of 4 starts of CHOH* didn't stay as they were. The lowest of those became COH* + H*, 0.86 eV below the given state, which may be short-lived.", "In rev-vdW-DF2 1 of 4 starts of CHOH* on the clean face didn't stay as they were. The lowest of those became COH* + H*, 0.90 eV below the given state, which may be short-lived."]}, "run_times": ["a search for a fragment's layers with the learned potential PET-MAD (226 atoms): 4,389 s on 16 vCPUs (AMD EPYC).", "anneals by molecular dynamics, and relaxations with a learned potential, and not DFT (142 atoms): 111 s on one shared H100.", "relaxations with a learned potential, and not DFT, 2 runs (142 to 146 atoms): 1 to 2 s each on one shared H100.", "rev-vdW-DF2 relaxation of a slab in our DFT code, 8 runs (142 to 146 atoms): 220 to 621 s each on 16 vCPUs (AMD EPYC).", "rev-vdW-DF2 single point on a slab in our DFT code, with a search for lower electronic states, 4 runs (142 to 146 atoms): 122 to 1,584 s each on 16 vCPUs (AMD EPYC, Intel Xeon).", "a search for a fragment's poses with the learned potential PET-MAD (104 atoms): 357 s on 16 vCPUs (Intel Xeon).", "a search for a fragment's poses among spectators with the learned potential PET-MAD (146 atoms): 786 s on 16 vCPUs (Intel Xeon).", "r²SCAN+rVV10 single point on a slab in our DFT code, with a search for lower electronic states, 2 runs (142 to 146 atoms): 313 to 384 s each on 16 vCPUs (AMD EPYC).", "optB88-vdW single point on a slab in our DFT code, with a search for lower electronic states, 2 runs (142 to 146 atoms): 120 to 143 s each on 16 vCPUs (AMD EPYC, Intel Xeon).", "RPBE single point on a slab in our DFT code, with a search for lower electronic states, 2 runs (142 to 146 atoms): 170 to 243 s each on 16 vCPUs (Intel Xeon).", "rev-vdW-DF2 force constants of an adsorbate by finite differences in our DFT code (146 atoms): 784 s on 16 vCPUs (AMD EPYC)."]}